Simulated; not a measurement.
{"formula": "Zn2Ti3O8", "space_group": "P4_332", "property": "refractive index and optical absorption", "method": {"name": "r²SCAN by independent particles, moved to HSE06's gap, without excitons, local fields, phonons or spin–orbit coupling", "program": "dft", "known_error": "In our tests on 54 crystals with direct gaps over 1.2 eV, it missed the refractive index measured below the gap by 3% on average, while Abbe numbers were about a quarter too high, and absorption near the edge was often only half the measured."}, "notes": ["The onsets share the error of HSE06's gap. In our tests on 35 oxides of early transition metals to which it gave over 4 eV, HSE06's gap was always wider than the measured one, mostly an edge of absorption, by 1.0 eV on average.", "The remaining notes are on the crystal's structure and ground state.", "In a wide-gap oxide of Ti, V, Nb, Ta, Mo or W, the gap in r²SCAN is typically 0 to 15% below the measured edge of absorption, by our tests."], "caution": "The crystal's structure or ground state is in some doubt; see the notes after the results.", "values": {"refractive_index_at_long_wavelengths": 2.14, "electronic_permittivity": 4.58, "refractive_index_at_589_nm": 2.2, "abbe_number": 25, "onset_of_direct_absorption_at_1_per_μm_eV": 4.46, "onset_above_band_gap_eV": 0.04, "onset_of_direct_absorption_at_10_per_μm_eV": 5.06, "direct_absorption_at_589_nm_per_μm": 0, "efficiency_of_an_ideal_solar_cell_0.5_μm_thick_by_direct_absorption_percent": 0.0}, "structure": {"cell": {"a": 8.376}, "sites": [["Zn", "8c", 0.2566, 0.2566, 0.2566], ["Ti", "12d", 0.125, 0.3628, 0.8872], ["O", "8c", 0.3917, 0.3917, 0.3917], ["O", "24e", 0.1071, 0.1397, 0.3912]], "relaxed_in": "r²SCAN", "starting_structure": "a calculated one from the Open Quantum Materials Database"}, "ground_state": {"method": "r²SCAN", "program": "dft", "energy_above_hull_meV_per_atom": 0, "magnetic_order": "none"}, "notes_on_the_results": {"notes": ["Every transition is moved up by 1.29 eV, which makes the least direct gap 4.43 eV, as in HSE06. That is also its band gap, to within 0.02 eV.", "The transition across r²SCAN's least direct gap, at Γ, is allowed: its Kane energy 2|p|²/m is 1.1 eV, as a mean over polarisations. That is summed over the 3 transitions within about 0.03 eV of the lowest.", "Up to 11 eV, the mean ε₂, smoothed, has peaks of 8.3 at 5.9 eV and 7.3 at 8.6 eV.", "The remaining notes are on the crystal's structure and ground state.", "Learned potentials relaxed some other structures of this formula and put them higher, and DFT didn't calculate them, so one may still be lower."]}, "run_times": {"this_property": ["HSE06 single point with band energies (52 atoms, 3×3×3 k-mesh, bands at 1 k-point): 2.2 min on 32 vCPUs (Intel Xeon).", "r²SCAN single point with independent-particle optics (52 atoms, 32 k-points, 196 empty bands): 9.8 min on 16 vCPUs (AMD EPYC).", "r²SCAN single point with independent-particle optics (52 atoms, 32 k-points, 1 k-point for the optics, 136 empty bands): 42 s on 4 vCPUs (AMD EPYC).", "Together these used 3.8 vCPU-hours."]}}